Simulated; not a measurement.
{"formula": "Ti6PdC4", "space_group": "Cmcm", "property": "relaxed structure and formation energy", "method": {"name": "r²SCAN", "program": "dft", "known_error": "On alloys and other crystals with few anions or none in our tests, it missed measured formation enthalpies by 0.05 eV per atom and volumes by 1.5% on average. Its competing phases and elements may have used any of our builds. Put on one zero, their energies agreed within 0.13 meV per atom in nine of ten, but about one magnetic run in fifty ended in another state."}, "notes": ["A learned potential took the relaxation's first steps, and DFT finished it. No distortion of lower symmetry was looked for, except any that an order of spins or orbitals brings, so the crystal may be unstable against one.", "The hull is built from a list of measured and predicted phases of these elements, in the same method. Most of those were relaxed by a learned potential and then loosely by DFT, which in a few left the potential's cell as it was.", "In our tests the cohesive energies of 22 transition metals missed by 0.4 eV per atom on average, and a compound carries its elements' errors in proportion.", "The states at the Fermi level are averaged over about 0.1 eV.", "A label such as Ti1 counts that element's sites, in the structure's order.", "Our list of phases has no other structure of this formula, so none was compared."], "structure": {"cell": {"a": 3.097, "b": 10.343, "c": 16.453}, "sites": [["Ti", "4a", 0, 0, 0], ["Ti", "4c", 0, 0.1478, 0.25], ["Ti", "8f", 0, 0.2756, 0.5765], ["Ti", "8f", 0, 0.4625, 0.1479], ["Pd", "4c", 0, 0.837, 0.25], ["C", "8f", 0, 0.091, 0.1216], ["C", "8f", 0, 0.3612, 0.0394]], "relaxed_in": "r²SCAN", "before_relaxation": {"source": "a calculated one from the Alexandria database", "space_group": "Cmcm", "cell": {"a": 3.105, "b": 10.382, "c": 16.53}, "sites": [["Ti", "4a", 0, 0, 0], ["Ti", "4c", 0, 0.1474, 0.25], ["Ti", "8f", 0, 0.2751, 0.5764], ["Ti", "8f", 0, 0.4631, 0.147], ["Pd", "4c", 0, 0.8379, 0.25], ["C", "8f", 0, 0.0918, 0.1216], ["C", "8f", 0, 0.3612, 0.0393]]}}, "values": {"formation_energy_eV_per_atom": -0.872, "energy_above_hull_meV_per_atom": 24, "cohesive_energy_eV_per_atom": 6.57, "band_gap_eV": 0.0, "states_at_fermi_level_per_eV_per_atom": 0.35, "unenhanced_sommerfeld_coefficient_mJ_per_K2_per_mol_of_atoms": 0.83, "density_g_per_cm3": 5.57, "volume_Å3_per_atom": 11.98, "magnetic_order": "none", "dimensions_of_bonding": 3, "is_polar": false, "nearest_neighbours_Å": {"Ti–C": 2.07, "Ti–Pd": 2.5}, "neighbours": {"Ti1": "6 C at 2.21 Å and 12 Ti at 2.91 to 3.12 Å [TiC₆ octahedron]", "Ti2": "2 C at 2.19 Å (149° apart), 3 Pd (2 at 2.50 and 1 at 3.22 Å) and 10 Ti (4 at 2.98, 2 at 3.10 and 4 at 3.34 Å)", "Ti3": "5 C (1 at 2.10, 2 at 2.18 and 2 at 2.20 Å), 12 Ti at 2.95 to 3.34 Å and 1 Pd at 3.08 Å", "Ti4": "3 C (1 at 2.07 and 2 at 2.09 Å), 2 Pd at 2.63 Å and 10 Ti at 2.91 to 3.36 Å", "Pd": "9 Ti (6 at 2.50 to 2.63 and 3 at 3.08 to 3.22 Å) and 2 Pd at 3.10 Å", "C1 and C2": "6 Ti at 2.07 to 2.21 Å"}, "lowest_mixture_of_other_formulas": [{"formula": "Ti3C2", "space_group": "Fddd", "share_of_atoms": 0.455, "formation_energy_eV_per_atom": -0.903, "structure_is_from": "Alexandria"}, {"formula": "Ti6C5", "space_group": "C2/m", "share_of_atoms": 0.4, "formation_energy_eV_per_atom": -0.984, "structure_is_from": "Alexandria"}, {"formula": "Ti3Pd5", "space_group": "P4/mmm", "share_of_atoms": 0.145, "formation_energy_eV_per_atom": -0.63, "structure_is_from": "the Materials Project"}], "energy_above_that_mixture_meV_per_atom": 24}, "notes_on_the_results": {"notes": ["Through its 2 to 6 C, each Ti shares edges with 0 to 12 Ti, and corners with 6 to 10 Ti (Ti–C–Ti 88 to 179°). That count leaves out Pd.", "The formation energy is relative to ω-Ti (lower in r²SCAN than its usual form), fcc Pd (ferromagnetic in r²SCAN, unlike the real metal; the moments lower that metal by about 10 meV per Pd atom) and graphite.", "No lower state came from starting with parallel or opposed spins."]}, "run_times": {"relaxation_and_ground_state": ["The learned potential PET-MAD, first guess at the structure, which DFT may not use (22 atoms): 11 s on 4 vCPUs (AMD EPYC).", "r²SCAN single point, 2 runs (22 atoms): 35 s (160 k-points, light settings) and 38 s (40 k-points, spin-polarised) on 4 vCPUs (Intel Xeon).", "r²SCAN single point, 8 runs: from 14 s (22 atoms, 160 k-points, spin-polarised, light settings) to 57 s (44 atoms, 80 k-points, spin-polarised, light settings) on 16 vCPUs, summing to 4.6 min.", "r²SCAN relaxation (22 atoms, 160 k-points, 6 steps): 49 s on 16 vCPUs (Intel Xeon).", "r²SCAN single point with band energies (22 atoms, 216 k-points, bands at 170 k-points): 18 s on 16 vCPUs (AMD EPYC).", "Together these used 98 vCPU-minutes."]}}